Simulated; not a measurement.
{"formula": "ZnBeSe2", "space_group": "I-42d", "property": "point defect", "of": {"defect": "Zn on Se's site"}, "method": {"name": "HSE06 supercell at one k-point, with the atoms held where r²SCAN left them after a search in PBEsol, and corrected for its size", "program": "VASP 6.6.1, with our DFT code for the band gap and the permittivities, and pydefect 0.10.1 for the correction", "known_error": "This sort of defect wasn't checked systematically, but donors' levels deeper than 0.1 eV were 0.3 eV from measured ones on average, and anion vacancies' 0.5 eV."}, "notes": ["Charges from +2 to −4 were calculated, in a supercell of 48 atoms whose images lie 10.1 Å apart. There, at one mean-value k-point, away from Γ, VASP relaxed 23 defect structures with PBEsol, and then, with r²SCAN, the best at each charge that the defect held. A relaxation stops, often at its first step in the second functional, once it is predicted to gain under 4 meV more in the first or 8 meV in the second, and that gain is counted. One that runs out of steps may have up to 50 meV left. The size correction (after Kumagai and Oba) uses a static permittivity of 8.6 to 8.7 by axis.", "VASP then ran HSE06 on six of the defect's structures and on the perfect cell, with the atoms held. Those are the states that were stable in r²SCAN or might become so, and the hybrid hasn't tested any other charge. The valence-band top is the perfect cell's highest level, moved by r²SCAN's step from its k-point to the true top, and the gap of 3.6 eV is HSE06's by our DFT code.", "Only the nearest neighbours are listed, so longer bonds may be left out.", "The remaining notes are on the crystal's structure and ground state.", "The gap in r²SCAN is typically 20 to 30% too narrow, by our tests."], "caution": "Some of these results are doubtful; see the notes after them.", "values": {"host_band_gap_eV": 3.61, "stable_charges": [2, 1, 0, -1, -2], "transition_levels": [{"charges": "+2/+1", "above_valence_band_eV": 1.58, "below_conduction_band_eV": 2.03}, {"charges": "+1/0", "above_valence_band_eV": 1.9, "below_conduction_band_eV": 1.71}, {"charges": "0/-1", "above_valence_band_eV": 2.53, "below_conduction_band_eV": 1.08}, {"charges": "-1/-2", "above_valence_band_eV": 3.23, "below_conduction_band_eV": 0.38}]}, "structure": {"cell": {"a": 5.434, "c": 10.711}, "sites": [["Zn", "4a", 0, 0, 0], ["Be", "4b", 0, 0, 0.5], ["Se", "8d", 0.2815, 0.25, 0.125]], "relaxed_in": "r²SCAN", "starting_structure": "a calculated one, made by putting other elements into a structure from the Materials Project or the Crystallography Open Database and relaxing it with the learned potential PET-OMat"}, "ground_state": {"method": "r²SCAN", "program": "our DFT code", "energy_above_hull_meV_per_atom": 10, "magnetic_order": "none"}, "notes_on_the_results": {"notes": ["As the Fermi level rises through the gap, the defect's charge goes from +2 to +1, then 0, then −1, then −2. (+2/+1) lies 1.58 eV above the valence-band top and 2.03 eV below the conduction-band bottom. (+1/0) lies 1.90 eV above the valence-band top and 1.71 eV below the conduction-band bottom. (0/−1) lies 2.53 eV above the valence-band top and 1.08 eV below the conduction-band bottom. (−1/−2) lies 3.23 eV above the valence-band top and 0.38 eV below the conduction-band bottom.", "Counting from the valence-band top, the study from r²SCAN's energies, in the same gap, has (+2/+1) at 1.41 eV; (+1/0) at 1.81 eV; (0/−1) at 2.44 eV; (−1/−2) at 3.19 eV.", "At a charge of −2, it has 2 Be at 2.12 to 2.32 Å and 2 Zn at 2.29 to 2.42 Å, where Se had 2 Be at 2.25 Å and 2 Zn at 2.45 Å, and lies 0.7 Å off the site, and one Zn atom has moved 1.5 Å off its site. At a charge of −1, with one unpaired electron and 76% of the atoms' spin on one Zn and two Be, it has 2 Be at 2.21 to 2.25 Å and 2 Zn at 2.50 to 2.52 Å, where Se had 2 Be at 2.25 Å and 2 Zn at 2.45 Å, and lies 0.4 Å off the site, and 2 Zn atoms have moved 0.6 to 0.8 Å off their sites. At a charge of 0, it has 2 Be at 2.24 to 2.53 Å and 2 Zn at 2.48 to 2.52 Å, where Se had 2 Be at 2.25 Å and 2 Zn at 2.45 Å, and lies 0.3 Å off the site, and one Zn atom has moved 0.8 Å off its site. At a charge of +1, with one unpaired electron and 68% of the atoms' spin on two Zn and one Be, it has 2 Be at 2.40 to 2.92 Å and 2 Zn at 2.44 to 2.64 Å, where Se had 2 Be at 2.25 Å and 2 Zn at 2.45 Å, and lies 0.3 Å off the site. At a charge of +2, it has 2 Be at 2.66 to 2.80 Å and 2 Zn at 2.76 Å, where Se had 2 Be at 2.25 Å and 2 Zn at 2.45 Å.", "HSE06 often makes so wide a gap too narrow, by a few tenths of an eV or, in the widest, by over 2 eV, so levels may lie further from one edge or both than is given, and one just inside the true gap may be missed."]}, "run_times": {"this_property": ["Our DFT code, r²SCAN single point (8 atoms, 75 k-points): 7 s on 4 vCPUs (AMD EPYC).", "Our DFT code, HSE06 single point with band energies (8 atoms, 32 k-points, bands at 1 k-point): 26 s on 16 vCPUs (AMD EPYC).", "Our DFT code, r²SCAN single point with band energies (8 atoms, 147 k-points, bands at 4 k-points): 8 s on 4 vCPUs (AMD EPYC).", "Our DFT code, r²SCAN DFPT Γ-point phonons, permittivity and Born charges with their ground state (8 atoms, 75 k-points, further k-points of its own for the field's response): 17 s on 16 vCPUs (AMD EPYC).", "pydefect, finite-size charge corrections, 35 runs: 2 to 5 s each on 4 vCPUs, summing to 85 s.", "Its runs, timed or not, include those on the perfect crystal, and the semilocal search for the defect's structures."]}}